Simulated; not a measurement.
{"formula": "Sr2GaTcO6", "space_group": "Fm-3m", "property": "magnetic ground state among collinear orders", "method": {"name": "r²SCAN", "program": "dft", "known_error": "On oxides and halides that come out as metals without a U in our tests, it told rightly whether a magnet has a net moment or is an antiferromagnet in 25 of 44, and gave moments to 32 of 38 that have no magnetic order. Its competing phases and elements may have used any of our builds. Put on one zero, their energies agreed within 0.13 meV per atom in nine of ten, but about one magnetic run in fifty ended in another state."}, "notes": ["The moments are spins alone, and a site's is that within a sphere whose radius is about 0.4 of its atom's shortest bond. That holds only a third to three quarters of a 4d or 5d ion's spin.", "The polarisation is averaged over about 0.1 eV.", "Without a U, r²SCAN can turn an insulating oxide or halide with moments into a metal.", "r²SCAN can give a metal moments that are too large, or that the real one lacks, and can choose the wrong order."], "caution": "Some of these results are doubtful; see the notes after them.", "structure": {"cell": {"a": 7.816}, "sites": [["Sr", "8c", 0.25, 0.25, 0.25], ["Ga", "4a", 0, 0, 0], ["Tc", "4b", 0.5, 0.5, 0.5], ["O", "24e", 0.2506, 0, 0]], "relaxed_in": "r²SCAN", "starting_structure": "a calculated one from the Alexandria database"}, "values": {"magnetic_order": "ferromagnetic", "kind_of_order_is_decided_in_this_method": true, "net_moment_μB_per_formula_unit": 2.0, "magnetisation_T": 0.2, "site_moments_μB": {"Tc": 1.14, "O": 0.04}, "spin_polarisation_at_fermi_level_percent": 100, "whole_band_gap_of_the_insulating_spin_eV": 2.49, "list_of_orders": [{"order": "parallel spins", "energy_meV_per_magnetic_atom": 0}, {"order": "spins opposed in 1/4 of the Tc–Tc pairs at 5.53 Å", "energy_meV_per_magnetic_atom": 32}, {"order": "spins opposed in half of the Tc–Tc pairs at 5.53 Å", "energy_meV_per_magnetic_atom": 65}, {"order": "spins opposed in 2/3 of the Tc–Tc pairs at 5.53 Å", "energy_meV_per_magnetic_atom": 107}]}, "ground_state": {"method": "r²SCAN", "program": "dft", "energy_above_hull_meV_per_atom": 10}, "notes_on_the_results": {"notes": ["By their coarse meshes of k-points, the list's energies can be several meV off.", "This is the lowest state found from nine collinear starts. The list's distances and energies, per Tc, are from rougher runs with fewer k-points, on the structure relaxed from parallel spins. With the full k-points, and relaxed only where that promised a gain, the best other state of short period (spins opposed in half of the pairs at 5.53 Å) lies 68 meV per Tc higher. An order that turns over less often, as with two layers up and two down, or unevenly, as with one spin in four, lies closer to parallel spins, at +30 meV per Tc with the full k-points, but isn't counted as the best other state. The list leaves out the state without moments, which lies at +580.", "The Tc ions lie on a symmetry axis and, by a rough count from the net moment, may have their d level partly filled. Uniform strains that split it led to no clearly lower state, but no run started from a Jahn–Teller distortion that alternates from ion to ion. So r²SCAN could have missed a gap that needs such a distortion, or an order of the orbitals or charges.", "It is a half-metal, with its gap in the minority spin."]}}